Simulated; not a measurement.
{"formula": "TmCoIn5", "space_group": "P4/mmm", "property": "orbital make-up of the electronic states", "method": {"name": "r²SCAN, with Löwdin's projections of the states", "program": "our DFT code", "known_error": "In our tests on 61 crystals, our DFT code and VASP agreed within 0.05 eV on a centre and 1 point on a share nine times in ten, but another choice of orbitals often changes a share by 10 to 60% of itself, and typically moves a centre by 0.1 eV, or by 0.3 for an early metal's d and 0.7 for a metal's p."}, "notes": ["Our DFT code projects the states on free atoms' orbitals, made orthogonal by Löwdin's method, and our own script averages over energy, so counts and shares are approximate.", "A shell's centre is the mean energy of the middle 80% of its filled states, over all its element's atoms, and its marks are the means around their 10% and 90% points. Its count includes its share of the bonds, so a formally empty shell has one too.", "Energies are from the Fermi level, and states are counted down to −12 eV, or −17 for Tm 5d, In 5s and In 5p. A shell may have gaps between its marks, so its centre is a mean and needn't be a level. Weight in a distant band can pull a mark far out, and the centre too.", "Densities of states are of both spins, and are converged to about 5%, except beside narrow peaks and in dips. Those at the Fermi level are averaged over about 0.1 eV, so beside a steep edge they take in its tail.", "The rest of the states lies in shells that aren't named, such as most elements' outer s, or in no orbital, as between the atoms. Most metals' empty p shells aren't projected on, so their neighbours' counts and shares take in part of that weight.", "The d shell of Tm is wide enough to take in part of the neighbours' states, so its weight in the filled states and at the Fermi level can be too high.", "These states are calculated without spin–orbit coupling, which would split In 5p.", "The remaining notes are on the crystal's structure and ground state.", "Tm is calculated as trivalent, with its 4f electrons held in the core, so their moment and levels are left out. Its PAW file is pslibrary's, regenerated with an added f projector that was set by agreement with VASP.", "r²SCAN puts the magnetic metals Cr, Fe and Co too low in energy beside many of their compounds, so one that has been made can seem unstable, most of all where that element is among its competing phases."], "structure": {"cell": {"a": 4.525, "c": 7.393}, "sites": [["Tm", "1a", 0, 0, 0], ["Co", "1b", 0, 0, 0.5], ["In", "1c", 0.5, 0.5, 0], ["In", "4i", 0, 0.5, 0.3058]], "relaxed_in": "r²SCAN", "starting_structure": "a calculated one from the Materials Project"}, "values": {"filled_shells": {"Tm 5d": {"electrons_per_atom": 2.4, "centre_eV": -2.57, "lower_mark_eV": -6.4, "upper_mark_eV": -0.6}, "Co 3d": {"electrons_per_atom": 8.0, "centre_eV": -1.37, "lower_mark_eV": -2.6, "upper_mark_eV": -0.6}, "In 5s": {"electrons_per_atom": 1.1, "centre_eV": -5.95, "lower_mark_eV": -9.1, "upper_mark_eV": -2.5}, "In 5p": {"electrons_per_atom": 2.0, "centre_eV": -3.52, "lower_mark_eV": -7.8, "upper_mark_eV": -0.9}}, "states_at_the_fermi_level_per_eV_per_atom": 0.34, "mean_states_per_eV_per_atom_in_ranges_from_the_fermi_level": {"−1.5 to 0 eV": 0.76, "−0.3 to 0 eV": 0.34, "0 to 0.3 eV": 0.33, "0 to 1.5 eV": 0.43}, "shares_at_the_fermi_level_percent": {"In 5p": 41, "Co 3d": 31, "Tm 5d": 16, "In 5s": 8, "the rest": 3}, "states_at_the_fermi_level_per_eV_per_atom_of_its_element": {"Tm 5d": 0.38, "Co 3d": 0.74, "In 5s": 0.037, "In 5p": 0.19}}, "ground_state": {"method": "r²SCAN", "program": "our DFT code", "energy_above_hull_meV_per_atom": 1, "magnetic_order_without_4f_moments": "none"}, "notes_on_the_results": {"notes": ["Within 1.5 eV of the Fermi level the density of states, per eV and atom and averaged over about 0.1 eV, is highest (1.78) at −1.10 eV. It stays above half of that from −1.28 to −0.93 eV. Within 1.5 eV of the Fermi level it is lowest (0.32) at +0.10 eV."]}, "run_times": {"this_property": ["Our DFT code, r²SCAN single point with density of states (7 atoms, 320 k-points, 2,025-point k-mesh for the density of states): 60 s on 4 vCPUs (AMD EPYC)."]}}